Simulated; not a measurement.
{"formula": "Ca2TiSnSi2O10", "space_group": "P-1", "property": "point defect", "of": {"defect": "Li on Ca's site"}, "method": {"name": "HSE06 supercell at one k-point, with the atoms held where r²SCAN left them after a search in PBEsol, and corrected for its size", "program": "VASP 6.6.1, with our DFT code for the band gap and the permittivities, and pydefect 0.10.1 for the correction", "known_error": "Only two deep acceptors' levels were checked, which were 0.06 and 0.13 eV deeper than measured; it binds localised holes less deeply than our study in r²SCAN, by up to 2 eV in the widest gaps."}, "notes": ["Charges from +1 to −1 were calculated, in a supercell of 80 atoms whose images lie 10.1 Å apart. There, at one mean-value k-point, away from Γ, VASP relaxed nine defect structures with PBEsol, and then, with r²SCAN, the best at each charge that the defect held. A relaxation stops, often at its first step in the second functional, once it is predicted to gain under 4 meV more in the first or 8 meV in the second, and that gain is counted. One that runs out of steps may have up to 50 meV left. The size correction (after Kumagai and Oba) uses a static permittivity of 11 to 21 by axis.", "VASP then ran HSE06 on three of the defect's structures and on the perfect cell, with the atoms held. Those are the states that were stable in r²SCAN or might become so, and the hybrid hasn't tested any other charge. The valence-band top is the perfect cell's highest level, moved by r²SCAN's step from its k-point to the true top, and the gap of 5.0 eV is HSE06's by our DFT code. These values leave out spin–orbit coupling, which hardly changes the ground state's gap.", "This Li has no valence electron left to give once the defect's charge is −1, so at +1 the further holes are on the host's atoms. Only the nearest neighbours are listed, so longer bonds may be left out.", "The remaining notes are on the crystal's structure and ground state.", "In a wide-gap oxide of Ti, V, Nb, Ta, Mo or W, the gap in r²SCAN is typically 0 to 15% below the measured edge of absorption, by our tests."], "caution": "Some of these results are doubtful; see the notes after them.", "values": {"host_band_gap_eV": 5.05, "stable_charges": [1, 0, -1], "transition_levels": [{"charges": "+1/0", "above_valence_band_eV": 0.63, "below_conduction_band_eV": 4.42}, {"charges": "0/-1", "above_valence_band_eV": 1.17, "below_conduction_band_eV": 3.88}]}, "structure": {"cell": {"a": 5.462, "b": 5.534, "c": 7.132, "alpha": 104.47, "beta": 103.35, "gamma": 106.02}, "sites": [["Ca", "2i", 0.3334, 0.6666, 0.2245], ["Ti", "1a", 0, 0, 0], ["Sn", "1b", 0, 0, 0.5], ["Si", "2i", 0.3211, 0.6837, 0.7513], ["O", "2i", 0.0799, 0.9243, 0.2405], ["O", "2i", 0.1001, 0.6843, 0.8735], ["O", "2i", 0.2682, 0.3871, 0.5994], ["O", "2i", 0.3222, 0.8879, 0.6206], ["O", "2i", 0.386, 0.2418, 0.0783]], "relaxed_in": "r²SCAN", "starting_structure": "a calculated one from the Materials Project"}, "ground_state": {"method": "r²SCAN", "program": "our DFT code", "energy_above_hull_meV_per_atom": 1, "magnetic_order": "none"}, "notes_on_the_results": {"notes": ["As the Fermi level rises through the gap, the defect's charge goes from +1 to 0, then −1. (+1/0) lies 0.63 eV above the valence-band top and 4.42 eV below the conduction-band bottom. (0/−1) lies 1.17 eV above the valence-band top and 3.88 eV below the conduction-band bottom.", "Counting from the valence-band top, the study from r²SCAN's energies, in the same gap, has (+1/0) unsettled at 0.12 eV; (0/−1) at 1.51 eV. That study's energy at a charge of 0 isn't plain r²SCAN's, whose self-interaction tends to spread a carrier. The trapped hole's energy is taken from its orbital, as calculated in the same structure without that carrier.", "At a charge of −1, it has 4 O at 2.04 to 2.17 Å, where Ca had 6 O at 2.25 to 2.57 Å (of which 3 O are now 2.93 to 3.33 Å away), and lies 0.8 Å off the site. At a charge of 0, with one unpaired electron and 80% of the atoms' spin on one O, it has 4 O at 2.05 to 2.12 Å, where Ca had 6 O at 2.25 to 2.57 Å (of which 3 O are now 2.98 to 3.50 Å away), and lies 0.9 Å off the site. At a charge of +1, it has 5 O at 2.13 to 2.32 Å, where Ca had 6 O at 2.25 to 2.57 Å (of which 1 O is now 2.88 Å away), and lies 0.3 Å off the site, and 2 O atoms have moved 0.7 to 0.8 Å off their sites, and two O have formed a bond of 1.53 Å.", "At a charge of +1, HSE06 leaves a force of 1.3 eV/Å, net of any in the perfect cell, on an atom, so that state might gain up to some tenths of an eV by relaxing. With self-interaction taken out, the study in r²SCAN traps a hole 1.51 eV from the valence-band top, at a charge of 0. Methods can differ by half an eV or more on such a carrier, even on one structure.", "In the study in r²SCAN, the last hole at a charge of +1 is bound hardly more deeply, if at all, than one that traps itself in the perfect crystal, which gains 1.06 eV with its self-interaction avoided. So it may belong or pass to the host, and that charge may not be stable. In such a compound of Ti, HSE06's gap may be too wide as well as too narrow, and the levels' depths err with it."]}, "run_times": {"this_property": ["Our DFT code, r²SCAN single point (16 atoms, 60 k-points): 14 s on 4 vCPUs (Intel Xeon).", "Our DFT code, HSE06 single point with band energies (16 atoms, 36 k-points, bands at 6 k-points): 74 s on 16 vCPUs (AMD EPYC).", "Our DFT code, r²SCAN single point with band energies (16 atoms, 120 k-points, bands at 4 k-points): 10 s on 16 vCPUs (AMD EPYC).", "Our DFT code, r²SCAN DFPT Γ-point phonons, permittivity and Born charges with their ground state (16 atoms, 60 k-points, further k-points of its own for the field's response): 32 s on 16 vCPUs (AMD EPYC).", "pydefect, finite-size charge corrections, 21 runs: 2 to 4 s each on 4 vCPUs (AMD EPYC), summing to 63 s.", "Its runs, timed or not, include those on the perfect crystal, and the semilocal search for the defect's structures."]}}